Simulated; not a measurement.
{"formula": "Ga5P3Se2S", "space_group": "Pmm2", "property": "Bader charges", "method": {"name": "r²SCAN, with Bader's analysis of the density", "program": "our DFT code", "known_error": "In our tests on over 100 crystals, our DFT code's and VASP's mean charges of an element differed by 0.01 e in the median, and by about 0.3 e at most, in perchlorates, where our DFT code's match a calculation with all the electrons."}, "notes": ["Sites are numbered by element in the order of the structure's list, and are given only where an element's atoms differ by 0.05 e or more.", "A Bader charge is not an oxidation state: in a salt it's usually smaller, and in an alloy it also counts how the atoms share the space.", "Our own script averages the atoms' charges, and gives any maximum of the density on a bond between two like atoms of a non-metal or metalloid to those atoms.", "The remaining notes are on the crystal's structure and ground state.", "The gap in r²SCAN is typically 20 to 30% too narrow, by our tests."], "structure": {"cell": {"a": 3.85, "b": 11.437, "c": 5.493}, "sites": [["Ga", "1a", 0, 0, 0], ["Ga", "2g", 0, 0.3416, 0.0083], ["Ga", "2h", 0.5, 0.1653, 0.4971], ["P", "1c", 0.5, 0, 0.7511], ["P", "2g", 0, 0.1693, 0.2487], ["Se", "2h", 0.5, 0.3456, 0.7293], ["S", "1b", 0, 0.5, 0.2422]], "relaxed_in": "r²SCAN", "starting_structure": "a calculated one, made by putting other elements into a structure from the Materials Project or the Crystallography Open Database and relaxing it with the learned potential PET-OMat"}, "values": {"mean_charges_e": {"Ga": 1.0, "P": -0.9, "Se": -0.72, "S": -0.87}, "charges_of_unlike_sites_e": {"Ga1": 0.91, "Ga2": 1.11, "Ga3": 0.95}, "mean_basin_volumes_Å3": {"Ga": 14.5, "P": 26.0, "Se": 30.6, "S": 30.3}}, "ground_state": {"method": "r²SCAN", "program": "our DFT code", "energy_above_hull_meV_per_atom": 5, "magnetic_order": "none"}, "run_times": {"this_property": ["Our DFT code, r²SCAN single point with Bader charges (11 atoms, 180 k-points): 27 s on 4 vCPUs (AMD EPYC)."]}}